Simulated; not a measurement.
{"formula": "Rb3BrCl6", "space_group": "Pbam", "property": "orbital make-up of the electronic states", "method": {"name": "r²SCAN+rVV10, with Löwdin's projections of the states", "program": "our DFT code", "known_error": "In our tests on 61 crystals, our DFT code and VASP agreed within 0.05 eV on a centre and 1 point on a share nine times in ten, but another choice of orbitals often changes a share by 10 to 60% of itself, and typically moves a centre by 0.1 eV, or by 0.3 for an early metal's d and 0.7 for a metal's p."}, "notes": ["Our DFT code projects the states on free atoms' orbitals, made orthogonal by Löwdin's method, and our own script averages over energy, so counts and shares are approximate.", "A shell's centre is the mean energy of the middle 80% of its filled states, over all its element's atoms, and its marks are the means around their 10% and 90% points. Its count includes its share of the bonds, so a formally empty shell has one too.", "Energies are from the valence-band top, and states are counted down to −17 eV. A shell may have gaps between its marks, so its centre is a mean and needn't be a level. Weight in a distant band can pull a mark far out, and the centre too.", "The shares of the highest filled and the lowest empty state are means over any states that are degenerate with them. Those within 0.3 eV can differ, since a flatter band nearby can outweigh that state.", "The rest of the states lies in shells that aren't named, such as most elements' outer s, or in no orbital, as between the atoms. Most metals' empty p shells aren't projected on, so their neighbours' counts and shares take in part of that weight.", "These states are calculated without spin–orbit coupling, which would split Br 4p and Rb 4p.", "The remaining notes are on the crystal's structure and ground state.", "The gap of a halide in r²SCAN+rVV10 is typically 25 to 35% too narrow, by our tests."], "values": {"filled_shells": {"Rb 4p": {"electrons_per_atom": 6.0, "centre_eV": -8.95, "lower_mark_eV": -9.2, "upper_mark_eV": -8.7}, "Br 4p": {"electrons_per_atom": 4.3, "centre_eV": null, "lower_mark_eV": null, "upper_mark_eV": -0.9}, "Cl 3p": {"electrons_per_atom": 5.5, "centre_eV": -1.43, "lower_mark_eV": -3.5, "upper_mark_eV": -0.3}}, "shares_within_0.3_eV_of_the_valence_band_top_percent": {"Cl 3p": 97, "the rest": 3}, "shares_within_0.3_eV_of_the_conduction_band_bottom_percent": {"Cl 3p": 57, "Br 4p": 38, "the rest": 5}, "shares_of_the_highest_filled_state_percent": {"Cl 3p": 97, "the rest": 3}, "shares_of_the_lowest_empty_state_percent": {"Cl 3p": 57, "Br 4p": 37, "the rest": 6}}, "structure": {"cell": {"a": 9.46, "b": 16.065, "c": 4.038}, "sites": [["Rb", "2a", 0, 0, 0], ["Rb", "4g", 0.222, 0.2705, 0], ["Br", "2d", 0, 0.5, 0.5], ["Cl", "4h", 0.0107, 0.1623, 0.5], ["Cl", "4h", 0.0714, 0.6438, 0.5], ["Cl", "4h", 0.2392, 0.4457, 0.5]], "relaxed_in": "r²SCAN+rVV10", "starting_structure": "a calculated one from the Alexandria database"}, "ground_state": {"method": "r²SCAN+rVV10", "program": "our DFT code", "energy_above_hull_meV_per_atom": 73, "magnetic_order": "none"}, "notes_on_the_results": {"notes": ["Part of Br 4p lies far down, among the s bands, which pull its lower mark down to −8.5 eV, and can pull its centre too, which comes out at −4.44 eV, so neither is given as a value.", "The highest energy at which Rb 4p holds most of the states is −8.57 eV, and the next band begins 2.75 eV above that.", "The remaining notes are on the crystal's structure and ground state.", "The crystal's relaxation began in space group P2_1/c with 20 atoms in the primitive cell, and ended within 0.03 Å of the higher symmetry of space group Pbam."]}, "run_times": {"this_property": ["Our DFT code, r²SCAN+rVV10 single point with density of states (20 atoms, 54 k-points, 336-point k-mesh for the density of states): 99 s on 16 vCPUs (Intel Xeon)."]}}